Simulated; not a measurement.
{"formula": "Eu2Mg3H10", "space_group": "C2/m", "property": "magnetic ordering temperature, exchange couplings and magnons", "method": {"name": "r²SCAN+U (U = 5.4 eV on Eu) linear response, with a classical Monte Carlo", "program": "The DFT code and UppASD 6.0.2", "known_error": "It gave 0.5 to 2.9 times the measured one, and came within a quarter for none."}, "notes": ["The spins are turned slightly, with all the electrons free to relax, and the energy is mapped on E = −Σ J e·e over pairs of unit vectors, so a positive J favours parallel spins.", "The Curie–Weiss temperature is much rougher than an ordering temperature, and can have the wrong sign where couplings compete.", "A coupling's neighbours are the number of such pairs that an atom of its first site has, on average.", "With the same couplings, quantum spins S would have mean-field and Curie–Weiss temperatures (S + 1)/S times as large as these classical ones.", "The model leaves out the spins' dipolar energy, which matters where they order at a few kelvin.", "With a U the couplings and magnons may still be too strong. Classical spins order too low, which can hide that in the temperature.", "An element's sites are numbered as they come in the structure.", "The remaining notes are on the crystal's structure and ground state.", "The measured crystal that matches it was made under high pressure, and may be only metastable at normal pressure.", "r²SCAN can make the volume of a compound of divalent Eu 5% too small.", "r²SCAN puts europium's filled 4f states too high, so the real gap may be much wider than r²SCAN's.", "r²SCAN can choose the wrong magnetic order, or give one to a crystal that really has none."], "structure": {"cell": {"a": 17.378, "b": 5.62, "c": 7.246, "beta": 110.93}, "sites": [["Eu", "4i", 0.1165, 0, 0.722], ["Eu", "4i", 0.2231, 0, 0.3186], ["Mg", "4g", 0, 0.2415, 0], ["Mg", "4i", 0.3245, 0, 0.9755], ["Mg", "4i", 0.4248, 0, 0.5524], ["H", "4e", 0.25, 0.25, 0], ["H", "4h", 0, 0.2642, 0.5], ["H", "4i", 0.0118, 0, 0.1919], ["H", "4i", 0.2597, 0, 0.702], ["H", "4i", 0.3638, 0, 0.2579], ["H", "4i", 0.4808, 0, 0.823], ["H", "8j", 0.1151, 0.2244, 0.0337], ["H", "8j", 0.1542, 0.2526, 0.4817]], "relaxed_in": "r²SCAN", "starting_structure": "a measured one, of the deuterated compound, from the Crystallography Open Database"}, "values": {"curie_temperature_K": 17, "mean_field_temperature_K": 27, "curie_weiss_temperature_K": 25, "model_keeps_the_order": true, "magnon_bandwidth_meV": 3.5, "spin_wave_stiffness_meV_Å2": 4.5, "exchange_stiffness_pJ_per_m": 0.15, "mean_spins_with_what_they_induce_μB": {"Eu1": 7.0, "Eu2": 7.0}, "chief_couplings": [{"pair": "Eu2–Eu2", "distance_Å": 3.73, "neighbours": 2, "J_meV": 1.94}, {"pair": "Eu2–Eu2", "distance_Å": 5.62, "neighbours": 2, "J_meV": 0.45}, {"pair": "Eu2–Eu2", "distance_Å": 5.76, "neighbours": 2, "J_meV": 0.56}, {"pair": "Eu1–Eu2", "distance_Å": 3.98, "neighbours": 1, "J_meV": 0.39}, {"pair": "Eu1–Eu2", "distance_Å": 4.04, "neighbours": 1, "J_meV": 0.85}, {"pair": "Eu1–Eu2", "distance_Å": 4.04, "neighbours": 2, "J_meV": 0.62}, {"pair": "Eu1–Eu1", "distance_Å": 4.18, "neighbours": 1, "J_meV": 0.46}, {"pair": "Eu1–Eu1", "distance_Å": 5.68, "neighbours": 2, "J_meV": 0.61}]}, "ground_state": {"method": "r²SCAN", "program": "dft", "energy_above_hull_meV_per_atom": 14, "magnetic_order": "ferromagnetic"}, "notes_on_the_results": {"notes": ["Europium's couplings are weak, so they can be sensitive to the PAW data, to the U, and to the orbitals on which that acts, which here are orthogonalised pseudo-atomic ones.", "In this calculation it is an insulator.", "All of one atom's couplings add up to: Eu1 +4.69, Eu2 +8.29 meV. The model fades them out between 7 and 14 Å, and each sum is of the faded ones, though the chief couplings are given whole.", "In the model this order is stable against every small turn, so no spiral, canting or other order lies lower.", "The magnons are from linear spin-wave theory without anisotropy. Their stiffness is the geometric mean of three principal values that run from 1.9 to 7.3 meV Å².", "The response is on a k-mesh of 60 points, with a smearing of 0.05 eV."]}, "run_times": {"this_property": ["r²SCAN+U single point (30 atoms, 48 k-points, spin-polarised, light settings): 9 s on 16 vCPUs (AMD EPYC).", "r²SCAN+U single point with exchange couplings (30 atoms, 60 k-points, spin-polarised): 6.2 min on 8 vCPUs (Intel Xeon).", "UppASD, classical Heisenberg Monte Carlo temperature scan with the model's ground state and spin waves (4 spins and 277 couplings per cell, supercells of some thousands of spins): 1.7 min on 2 vCPUs (AMD EPYC).", "Together these used 55 vCPU-minutes."]}}